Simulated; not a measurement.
{"formula": "MgTi3N4", "space_group": "Cmmm", "property": "relaxed structure and formation energy", "method": {"name": "r²SCAN", "program": "dft", "known_error": "On compounds other than oxides and halides in our tests, it missed measured formation enthalpies by 0.06 eV per atom and volumes by 1.6% on average. Its competing phases and elements may have used any of our builds. Put on one zero, their energies agreed within 0.13 meV per atom in nine of ten, but about one magnetic run in fifty ended in another state."}, "notes": ["A learned potential took the relaxation's first steps, and DFT finished it. No distortion of lower symmetry was looked for, except any that an order of spins or orbitals brings, so the crystal may be unstable against one.", "The hull is built from a list of measured and predicted phases of these elements, in the same method. Most of those were relaxed by a learned potential and then loosely by DFT, which in a few left the potential's cell as it was.", "In our tests the cohesive energies of 22 transition metals missed by 0.4 eV per atom on average, and a compound carries its elements' errors in proportion.", "The states at the Fermi level are averaged over about 0.1 eV.", "A label such as Ti1 counts that element's sites, in the structure's order.", "The formation energy is relative to hcp Mg, ω-Ti (lower in r²SCAN than its usual form) and N₂ molecules.", "Our list of phases has no other structure of this formula, so none was compared."], "values": {"formation_energy_eV_per_atom": -1.769, "energy_above_hull_meV_per_atom": 0, "cohesive_energy_eV_per_atom": 6.13, "band_gap_eV": 0.0, "states_at_fermi_level_per_eV_per_atom": 0.31, "unenhanced_sommerfeld_coefficient_mJ_per_K2_per_mol_of_atoms": 0.73, "density_g_per_cm3": 4.87, "volume_Å3_per_atom": 9.54, "magnetic_order": "none", "dimensions_of_bonding": 3, "is_polar": false, "nearest_neighbours_Å": {"Ti–N": 2.09, "Mg–N": 2.14}, "neighbours": {"Mg": "6 N (2 at 2.14 and 4 at 2.16 Å) [MgN₆ octahedron]", "Ti1": "6 N (4 at 2.09 and 2 at 2.10 Å), 10 Ti at 3.00 Å and 2 Mg at 3.00 Å [TiN₆ octahedron]", "Ti2": "6 N at 2.12 Å, 8 Ti at 3.00 Å and 4 Mg at 3.00 Å [TiN₆ octahedron]", "N1": "4 Ti (2 at 2.09 and 2 at 2.12 Å) and 2 Mg at 2.16 Å", "N2": "5 Ti (1 at 2.10 and 4 at 2.12 Å) and 1 Mg at 2.14 Å"}, "shortest_distances_of_other_pairs_Å": {"Mg–Mg": 3.0}, "lowest_mixture_of_other_formulas": [{"formula": "MgTi5N6", "space_group": "C2/m", "share_of_atoms": 0.75, "formation_energy_eV_per_atom": -1.835, "structure_is_from": "Alexandria"}, {"formula": "MgTiN2", "space_group": "R-3m", "share_of_atoms": 0.25, "formation_energy_eV_per_atom": -1.564, "structure_is_from": "the Materials Project"}], "energy_above_that_mixture_meV_per_atom": -2}, "structure": {"cell": {"a": 6.01, "b": 8.48, "c": 2.995}, "sites": [["Mg", "2a", 0, 0, 0], ["Ti", "2b", 0.5, 0, 0], ["Ti", "4f", 0.25, 0.25, 0.5], ["N", "4h", 0.2583, 0, 0.5], ["N", "4i", 0, 0.2521, 0]], "relaxed_in": "r²SCAN", "before_relaxation": {"source": "a calculated one from the Alexandria database", "space_group": "Cmmm", "cell": {"a": 6.05, "b": 8.521, "c": 3.01}, "sites": [["Mg", "2a", 0, 0, 0], ["Ti", "2b", 0.5, 0, 0], ["Ti", "4f", 0.25, 0.25, 0.5], ["N", "4h", 0.258, 0, 0.5], ["N", "4i", 0, 0.2522, 0]]}}, "notes_on_the_results": {"notes": ["Through its 6 N, Mg shares edges with 2 Mg and 10 Ti, and corners with 6 Ti. Through its 6 N, Ti1 shares edges with 2 Mg and 10 Ti, and corners with 6 Mg. Through its 6 N, Ti2 shares edges with 4 Mg and 8 Ti, and corners with 6 Ti (Ti–N–Ti 177 to 179°).", "The relaxed crystal is itself among the listed phases, one from Alexandria.", "No lower state came from starting with parallel spins."]}, "run_times": {"relaxation_and_ground_state": ["The learned potential PET-MAD, first guess at the structure, which DFT may not use (8 atoms): 11 s on 4 vCPUs (AMD EPYC).", "r²SCAN single point, 5 runs (8 atoms): from 4 s (432 k-points, light settings) to 13 s (1,056 k-points) on 4 vCPUs, summing to 41 s.", "r²SCAN relaxation (8 atoms, 504 k-points, 5 steps): 10 s on 4 vCPUs (Intel Xeon 6975P-C).", "r²SCAN single point with band energies (8 atoms, 600 k-points, bands at 454 k-points): 16 s on 4 vCPUs (Intel Xeon Platinum 8488C).", "Together these used 5.2 vCPU-minutes."]}}